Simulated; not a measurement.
{"formula": "Cu2ScO4", "space_group": "I4_1/a", "property": "surface energy and band edges", "of": {"face": "(1 0 1)", "terminations": ["O, with ScO at 0.24 Å beneath it as cut", "O, with O at 0.97 Å and 3 Cu at 1.10 Å beneath it as cut"]}, "method": {"name": "r²SCAN on a slab, with HSE06 for the band edges that are marked so", "program": "dft", "known_error": "Magnets with a gap are untested, and on ten faces of other crystals ionisation energies were on average 0.8 eV too low in r²SCAN and 0.4 eV off in HSE06, and up to 1.7 and 1.1 too low."}, "notes": ["Those differ slightly, which adds to the error of any difference between the runs, and can by itself fail a check.", "The slab was started in the crystal's magnetic order, and no other was tried at the face.", "The band edges are the crystal's own, and leave out the face's states in the gap, which either side may hold.", "The moments are sizes, for each element's outermost atoms, however deep those lie. Each is within a sphere whose radius is about 0.4 of its atom's shortest bond, so a change in that bond at the face changes the value by that alone.", "The cut breaks 13.5 Sc–O (2.20 to 2.32 Å) and 6.8 Cu–O (1.82 to 1.85 Å) bonds per nm², for the two new faces together.", "The slab's two sides differ, so its energy and stress are their means, and any pair of numbers is in the order of the terminations.", "The slab's atoms weren't shaken in DFT, so any distortion that orders the orbitals at the face may have been missed. In our tests with a U on six faces whose ions have a choice of orbitals, shaking lowered two surface energies, by 12 and 23%.", "The slab is bare and stoichiometric. A learned potential (PET-OMat) chose its cut and starting positions, from which r²SCAN relaxed it, with its middle held. A reconstruction may have been missed.", "The remaining notes are on the crystal's structure and ground state.", "r²SCAN can choose the wrong magnetic order, or give one to a crystal that really has none."], "caution": "The crystal's structure or ground state is in some doubt; see the notes after the results.", "structure": {"origin_choice": 2, "cell": {"a": 5.434, "c": 9.365}, "sites": [["Cu", "8c", 0, 0, 0], ["Sc", "4b", 0, 0.25, 0.625], ["O", "16f", 0.1547, 0.0546, 0.8219]], "relaxed_in": "r²SCAN", "starting_structure": "a calculated one from the Alexandria database", "slab": {"atoms": 70, "thickness_A": 23.4, "surface_cell": {"a": 5.48, "b": 6.01, "gamma": 115.9}}}, "values": {"mean_surface_energy_J_per_m2": 1.46, "ionisation_energy_eV": [5.43, 6.83], "electron_affinity_eV": [5.05, 6.46], "ionisation_energy_hse06_eV": [6.66, 8.24], "electron_affinity_hse06_eV": [4.82, 6.4], "filled_surface_states_above_valence_top_eV": 0.16, "mean_tensile_surface_stress_averaged_over_directions_N_per_m": 1.4, "outer_atoms_move_out_from_slab_middle_A": [{"O": -0.08}, {"O": -0.11}], "moment_within_spheres_of_topmost_atoms_μB": [{"Cu": 0.56}, {"Cu": {"least": 0.02, "greatest": 0.5}}], "their_moment_within_spheres_in_the_crystal_μB": [{"Cu": 0.57}, {"Cu": {"least": 0.02, "greatest": 0.57}}]}, "ground_state": {"method": "r²SCAN", "program": "dft", "energy_above_hull_meV_per_atom": 5, "magnetic_order": "antiferromagnetic"}, "notes_on_the_results": {"notes": ["The remaining notes are on the crystal's structure and ground state.", "In its magnetic order, a distortion strains the crystal by up to 2.2% and shifts atoms by up to 0.04 Å, which is averaged out in the structure that is given.", "Without a U, the gap in r²SCAN of a compound with moments on an open d shell can be several times too narrow."]}, "run_times": {"this_property": ["The learned potential PET-OMat, first guess at the structure, which DFT may not use (14 atoms): 8 s on 4 vCPUs (Intel Xeon).", "The learned potential PET-OMat, screening and relaxations of candidate slabs, 3 runs (at most 96 atoms): from 2.3 min (1 face) to 6.3 min (12 faces) on 16 vCPUs (AMD EPYC), summing to 11 min.", "r²SCAN single point, 2 runs (112 atoms, 15 k-points, spin-polarised, cell with vacuum): 48 to 56 min each on 16 vCPUs (AMD EPYC).", "r²SCAN single point, 17 runs (spin-polarised): from 13 s (14 atoms, 225 k-points) to 13 min (70 atoms, 54 k-points, cell with vacuum) on 16 vCPUs, summing to 52 min.", "r²SCAN single point, 7 runs (spin-polarised, cell with vacuum): from 6.8 min (70 atoms, 81 k-points) to 17 min (112 atoms, 54 k-points) on 32 vCPUs (AMD EPYC), summing to 80 min.", "r²SCAN relaxation in a fixed cell, 9 runs (spin-polarised, cell with vacuum): from 1.7 min (42 atoms, 16 k-points, 5 steps) to 15 min (70 atoms, 24 k-points, 10 steps) on 16 vCPUs, summing to 53 min.", "r²SCAN relaxation in a fixed cell, 2 runs (112 atoms, 24 k-points, spin-polarised, cell with vacuum): 8.0 min (6 steps) and 8.6 min (7 steps) on 32 vCPUs (AMD EPYC).", "HSE06 single point with band energies (14 atoms, 60 k-points, bands at 7 k-points, spin-polarised): 49 s on 16 vCPUs (AMD EPYC).", "r²SCAN single point with band energies (14 atoms, 60 k-points, bands at 1 k-point, spin-polarised): 19 s on 4 vCPUs (AMD EPYC).", "r²SCAN single point with band energies, 2 runs (spin-polarised): 11 s (14 atoms, 128 k-points, bands at 1 k-point) and 5.3 min (70 atoms, 30 k-points, bands at 29 k-points, cell with vacuum) on 16 vCPUs (AMD EPYC).", "HSE06 single point, unfinished, 2 runs (70 atoms, 12 k-points, spin-polarised, cell with vacuum): 5.0 h each on 32 vCPUs (AMD EPYC).", "HSE06 single point, unfinished (42 atoms, 16 k-points, spin-polarised, cell with vacuum): 5.0 h on 16 vCPUs (AMD EPYC).", "HSE06 single point, with its SCF unconverged (70 atoms, 12 k-points, spin-polarised, cell with vacuum): 15 min on 32 vCPUs (AMD EPYC).", "HSE06 single point, with its SCF unconverged (42 atoms, 9 k-points, spin-polarised, cell with vacuum): 5.7 min on 16 vCPUs (AMD EPYC).", "HSE06 single point (42 atoms, 9 k-points, spin-polarised, cell with vacuum): 36 min on 16 vCPUs (AMD EPYC).", "Together these used 530 vCPU-hours.", "These runs were for 4 cuts of its faces together."]}}